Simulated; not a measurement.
{"formula": "Sc4In2O9", "space_group": "P-3c1", "property": "elastic stiffness", "method": {"name": "r²SCAN, from the stresses under strains of about 1% with the atoms relaxed, at 0 K", "program": "dft", "known_error": "In our tests of r²SCAN on semiconductors and insulators without moments, the bulk modulus was typically 6% from the measured one (167 crystals), and the shear modulus 4%, mostly too high (57)."}, "notes": ["The constants are the independent ones, in Voigt's notation, with x along a and y in the plane of a and b.", "The first three moduli are a polycrystal's, as Hill's means of Reuss's and Voigt's bounds, and they give the sound speeds and the Debye temperature. The hydrostatic bulk modulus is a single crystal's, in the limit of zero pressure. The minimum conductivity is Cahill's estimate of what vibrations alone would carry in the same solid fully disordered, at high temperature, and isn't the crystal's.", "An elastically stable crystal can still have unstable vibrations.", "The remaining notes are on the crystal's structure and ground state.", "The gap in r²SCAN is typically 20 to 30% too narrow, by our tests."], "structure": {"cell": {"a": 5.382, "c": 14.412}, "sites": [["Sc", "4d", "1/3", "2/3", 0.022], ["Sc", "4d", "1/3", "2/3", 0.3116], ["In", "4c", 0, 0, 0.1426], ["O", "6f", 0.3069, 0, 0.25], ["O", "12g", 0.0339, 0.3764, 0.9177]], "relaxed_in": "r²SCAN", "starting_structure": "a calculated one from the Alexandria database"}, "values": {"bulk_modulus_GPa": 185, "shear_modulus_GPa": 79.3, "young_modulus_GPa": 208, "poisson_ratio": 0.31, "elastically_stable": true, "elastic_constants_GPa": {"C11": 314, "C12": 159, "C13": 121, "C33": 255, "C44": 80.6, "C14": 8.9}, "density_g_per_cm3": 5.08, "hydrostatic_bulk_modulus_GPa": 183, "bulk_modulus_bounds_GPa": [183, 188], "shear_modulus_bounds_GPa": [78.7, 79.9], "universal_anisotropy_index": 0.1, "bulk_over_shear_modulus": 2.34, "young_moduli_along_x_y_z_GPa": [215, 215, 193], "linear_compressibilities_along_x_y_z_per_TPa": [1.46, 1.46, 2.53], "longitudinal_sound_speed_km_per_s": 7.57, "transverse_sound_speed_km_per_s": 3.95, "mean_sound_speed_km_per_s": 4.42, "debye_temperature_K": 574, "minimum_lattice_thermal_conductivity_W_per_m_K": 1.6}, "ground_state": {"method": "r²SCAN", "program": "dft", "energy_above_hull_meV_per_atom": 45, "magnetic_order": "none"}, "run_times": {"this_property": ["r²SCAN relaxation in a fixed cell for the elastic constants, 4 runs (30 atoms, 72 k-points): from 16 s (4 steps) to 31 s (5 steps) on 16 vCPUs, summing to 1.7 min."]}}